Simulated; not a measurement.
{"formula": "BaY6Si3B6O24F2", "space_group": "P3m1", "property": "phonon spectrum", "method": {"name": "harmonic phonons by finite displacements in r²SCAN", "program": "The DFT code for the forces and phonopy 4.13 for the interpolation, with our own scripts for the force constants and sums", "known_error": "In our tests of r²SCAN on insulators without moments, the highest optical frequency at Γ, without any longitudinal shift, was typically 1.3% from the measured one (91 crystals) and the entropy at 298 K 1.2% (62), with nine in ten within about 6 and 4%, but one soft polar mode was 30% too low."}, "notes": ["The force constants are from frozen waves at 4 distinct wavevectors, on a superlattice that is at least 9 Å across.", "The LO–TO splitting is from Born charges and ε∞ found by perturbation theory with r²SCAN.", "The optical frequencies at Γ are without the shift of the longitudinal modes.", "On a superlattice under 10 Å across the displacements may be off by 5% or more, since it has few of the long waves on which they rest.", "The sums over the modes are given whether or not the crystal survives to each temperature, and leave out anharmonicity and thermal expansion.", "An instability between the calculated wavevectors could be missed, as could a weak one to a uniform strain.", "The Debye temperature is that of a Debye spectrum with the same mean frequency, and can lie far from the usual one, which rests on the sound waves.", "The dispersion's lines are in the reciprocal axes of the conventional cell, and run from Γ up to the wave that doubles the primitive cell. A point with * is interpolated, which is least sure for the lowest branches, and can make a real mode imaginary. At ζ = 0 the longitudinal modes have their shift for that direction. On a superlattice under 10 Å across, a low mode with * can be off by half or more, as one was in our test of HfVGe. Only the lowest and the highest modes are listed, and … stands for the rest.", "The remaining notes are on the crystal's structure and ground state.", "The gap in r²SCAN is typically 20 to 30% too narrow, by our tests."], "values": {"has_imaginary_modes": false, "highest_frequency_cm-1": 1247, "optical_frequencies_at_gamma_cm-1": [84, 102, 102, 114, 116, 116, 126, 126, 135, 147, 147, 164, 164, 164, 170, 170, 180, 180, 188, 199, 201, 201, 205, 212, 212, 229, 239, 242, 242, 251, 255, 255, 268, 271, 271, 278, 280, 280, 284, 284, 299, 301, 315, 320, 320, 328, 328, 340, 340, 357, 370, 380, 380, 393, 397, 403, 403, 423, 423, 424, 435, 435, 435, 453, 463, 463, 467, 485, 488, 488, 515, 515, 532, 533, 533, 578, 578, 608, 614, 623, 623, 632, 661, 664, 664, 704, 704, 732, 749, 749, 777, 777, 781, 815, 815, 826, 849, 873, 873, 874, 890, 890, 896, 896, 920, 941, 941, 967, 977, 977, 997, 998, 1023, 1023, 1039, 1039, 1044, 1047, 1072, 1072, 1095, 1095, 1119], "highest_longitudinal_frequency_at_gamma_cm-1": 1240, "frequencies_at_zone_boundary_cm-1": {"M": [53, 71, 74, 76, 83, 90, 98, 104, 107, 119, 119, 138, 143, 148, 152, 154, 166, 168, 172, 183, 191, 192, 199, 204, 213, 218, 221, 224, 232, 239, 242, 248, 253, 254, 255, 261, 267, 268, 278, 279, 290, 292, 294, 302, 306, 308, 316, 324, 333, 334, 341, 344, 355, 371, 372, 377, 388, 390, 403, 407, 416, 419, 424, 434, 448, 453, 455, 460, 475, 479, 495, 499, 502, 504, 508, 513, 520, 549, 575, 598, 604, 615, 616, 637, 638, 650, 676, 678, 704, 705, 723, 744, 758, 779, 780, 789, 808, 830, 833, 868, 873, 874, 877, 884, 897, 919, 919, 931, 933, 952, 959, 971, 980, 1007, 1008, 1017, 1021, 1039, 1041, 1044, 1065, 1072, 1088, 1096, 1101, 1116], "A": [86, 86, 91, 107, 107, 117, 135, 135, 141, 150, 150, 151, 151, 157, 157, 160, 163, 174, 174, 184, 184, 188, 188, 197, 197, 201, 202, 206, 213, 233, 243, 243, 249, 249, 254, 254, 260, 271, 271, 288, 288, 292, 294, 297, 304, 311, 311, 314, 320, 320, 334, 334, 341, 360, 381, 381, 384, 396, 397, 397, 420, 420, 421, 433, 441, 441, 449, 457, 457, 464, 488, 490, 490, 518, 518, 529, 529, 529, 587, 587, 604, 628, 629, 629, 636, 662, 662, 682, 698, 698, 731, 738, 738, 766, 766, 781, 805, 805, 817, 843, 869, 869, 874, 886, 886, 898, 898, 904, 941, 941, 973, 977, 977, 984, 984, 1009, 1021, 1022, 1026, 1026, 1036, 1106, 1106, 1159, 1159, 1247], "L": [86, 89, 92, 96, 100, 125, 126, 135, 136, 137, 144, 147, 150, 155, 156, 164, 167, 173, 176, 179, 186, 190, 193, 200, 201, 209, 215, 215, 224, 231, 242, 248, 250, 252, 255, 260, 262, 264, 271, 282, 284, 286, 293, 300, 303, 305, 307, 314, 318, 330, 331, 335, 342, 364, 372, 375, 380, 385, 401, 404, 412, 413, 424, 430, 442, 447, 457, 458, 470, 477, 492, 497, 498, 509, 509, 510, 519, 536, 582, 596, 601, 619, 622, 636, 656, 660, 672, 675, 696, 698, 721, 741, 742, 766, 768, 781, 800, 817, 826, 838, 865, 868, 874, 876, 882, 887, 917, 923, 932, 946, 960, 971, 976, 979, 988, 1008, 1015, 1025, 1030, 1030, 1042, 1094, 1105, 1165, 1186, 1218]}, "dispersion_cm-1": {"(ζ, 0, 0)": {"ζ = 0": [0, 0, 0, 84, 102, 106, 114, 116, 117, 126, 127, 135, 147, 147, 164, 164, 164, 170, 171, "…", 1072, 1078, 1095, 1096, 1119], "ζ = 1/4*": [31, 41, 70, 82, 95, 100, 103, 107, 112, 116, 128, 129, 141, 147, 151, "…", 1072, 1084, 1095, 1098, 1118], "ζ = 1/2": [53, 71, 74, 76, 83, 90, 98, 104, 107, 119, 119, 138, 143, 148, 152, 154, "…", 1071, 1088, 1096, 1101, 1116]}, "(ζ, ζ, 0)": {"ζ = 0": [0, 0, 0, 84, 102, 106, 114, 116, 117, 126, 127, 135, 147, 147, 164, 164, 164, 170, 171, "…", 1072, 1078, 1095, 1096, 1119], "ζ = 1/3*": [52, 67, 67, 73, 85, 94, 94, 100, 104, 126, 130, 136, 146, 153, 155, 155, "…", 1082, 1088, 1098, 1101, 1116], "ζ = 1/2": [53, 71, 74, 76, 83, 90, 98, 104, 107, 119, 119, 138, 143, 148, 152, 154, "…", 1071, 1088, 1096, 1101, 1116]}, "(0, 0, ζ)": {"ζ = 0": [0, 0, 0, 88, 102, 102, 116, 116, 121, 126, 126, 135, 147, 147, 164, 164, 164, 170, 170, 180, 180, 199, 199, 201, 201, "…", 1044, 1047, 1072, 1072, 1095, 1095, 1240], "ζ = 1/4*": [56, 56, 89, 99, 99, 106, 129, 129, 132, 138, 138, 139, 151, 151, 162, 162, 162, 175, 175, 184, 184, 199, 199, 199, 201, "…", 1033, 1033, 1040, 1090, 1090, 1133, 1133, 1244], "ζ = 1/2": [86, 86, 91, 107, 107, 117, 135, 135, 141, 150, 150, 151, 151, 157, 157, 160, 163, 174, 174, 184, 184, 188, 188, 197, 197, "…", 1026, 1026, 1036, 1106, 1106, 1159, 1159, 1247]}}, "density_of_states": {"bin_width_cm-1": 100, "percent_of_modes": [4, 15, 16, 12, 11, 6, 7, 6, 8, 7, 7, 2, 0]}, "mean_frequency_cm-1": 507, "mean_frequency_by_element_cm-1": {"Ba": 99, "Y": 193, "Si": 588, "B": 832, "O": 531, "F": 264}, "debye_temperature_of_the_mean_frequency_K": 972, "widest_gap_cm-1": 25, "branch_groups": [{"branches": 78, "range_cm-1": [0, 550], "kinetic_energy_percent": {"O": 55, "Y": 23}}, {"branches": 10, "range_cm-1": [575, 685], "kinetic_energy_percent": {"O": 85, "B": 10}}, {"branches": 2, "range_cm-1": [695, 707], "kinetic_energy_percent": {"O": 87, "B": 12}}, {"branches": 6, "range_cm-1": [721, 789], "kinetic_energy_percent": {"O": 69, "B": 29}}, {"branches": 25, "range_cm-1": [799, 1065], "kinetic_energy_percent": {"O": 52, "B": 35, "Si": 13}}, {"branches": 5, "range_cm-1": [1071, 1247], "kinetic_energy_percent": {"B": 63, "O": 34}}], "zero_point_energy_meV_per_atom": 94.3, "vibrational_free_energy_meV_per_atom": {"50 K": 94, "100 K": 93, "200 K": 87, "298 K": 75, "600 K": 8, "1000 K": -133}, "vibrational_entropy_J_per_K_mol_atoms": {"50 K": 0.7, "100 K": 3.1, "200 K": 9.0, "298 K": 14.5, "600 K": 27.7, "1000 K": 39.2}, "isochoric_heat_capacity_J_per_K_mol_atoms": {"50 K": 1.8, "100 K": 5.6, "200 K": 11.7, "298 K": 15.7, "600 K": 21.5, "1000 K": 23.5}, "isochoric_specific_heat_at_298_K_J_per_g_K": 0.533, "mean_on_site_force_constant_N_per_m": {"Ba": 95, "Y": 242, "Si": 731, "B": 489, "O": 335, "F": 83}, "rms_displacement_along_one_axis_at_298_K_Å": {"Ba": 0.081, "Y": 0.063, "Si": 0.062, "B": 0.066, "O": 0.076, "F": 0.09}, "rms_displacement_along_one_axis_at_0_K_Å": {"Ba": 0.037, "Y": 0.034, "Si": 0.04, "B": 0.05, "O": 0.053, "F": 0.06}, "rms_displacement_by_axis_at_298_K_Å": {"Ba": {"c": 0.086, "perpendicular to c": 0.079}, "Y": {"c": 0.067, "perpendicular to c": 0.061}, "Si": {"c": 0.063, "perpendicular to c": 0.061}, "B": {"c": 0.065, "perpendicular to c": 0.066}, "O": {"c": 0.076, "perpendicular to c": 0.077}, "F": {"c": 0.084, "perpendicular to c": 0.093}}}, "structure": {"cell": {"a": 10.644, "c": 4.687}, "sites": [["Ba", "1a", 0, 0, -0.0074], ["Y", "3d", 0.2151, 0.7849, 0.0511], ["Y", "3d", 0.7842, 0.2158, 0.0038], ["Si", "3d", 0.4927, 0.5073, 0.6022], ["B", "6e", 0.2505, 0.0002, 0.5223], ["O", "3d", 0.1105, 0.8895, 0.4007], ["O", "3d", 0.4262, 0.5738, 0.8221], ["O", "3d", 0.5694, 0.4306, 0.7713], ["O", "3d", 0.856, 0.144, 0.4076], ["O", "6e", 0.002, 0.263, 0.8243], ["O", "6e", 0.0261, 0.3922, 0.3806], ["F", "1b", "1/3", "2/3", 0.2585], ["F", "1c", "2/3", "1/3", 0.2064]], "relaxed_in": "r²SCAN", "starting_structure": "a calculated one from the Materials Project"}, "ground_state": {"method": "r²SCAN", "program": "dft", "energy_above_hull_meV_per_atom": 0, "magnetic_order": "none"}, "notes_on_the_results": {"notes": ["The zone's boundary is listed only where a wave doubles the cell. The softest mode there has 40% of its kinetic energy on Y, 32% on O and 13% on Ba, and moves the atoms mostly along c. O moves furthest."]}, "run_times": {"this_property": ["r²SCAN single point, 215 runs: from 23 s (42 atoms, 72 k-points) to 1.7 min (84 atoms, 36 k-points) on 16 vCPUs (AMD EPYC), summing to 3.7 h.", "r²SCAN DFPT permittivity and Born charges with their ground state (42 atoms, 36 k-points, further k-points of its own for the field's response): 33 s on 16 vCPUs (AMD EPYC).", "phonopy, phonon spectrum and thermal properties from given force constants (42 atoms): 35 s on 4 vCPUs (Intel Xeon).", "phonopy, phonon density of states from given force constants (42 atoms): 11 s on 4 vCPUs (Intel Xeon).", "phonopy, phonon dispersion from given force constants (42 atoms): 3 s on 4 vCPUs (Intel Xeon).", "Together these used 60 vCPU-hours."]}}